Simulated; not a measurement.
{"formula": "ScNbCo2Sb2", "space_group": "Pmn2_1", "property": "refractive index and optical absorption", "method": {"name": "r²SCAN by independent particles, moved to HSE06's gap, without excitons, local fields, phonons or spin–orbit coupling", "program": "dft", "known_error": "In our tests on 54 crystals with direct gaps over 1.2 eV, it missed the refractive index measured below the gap by 3% on average, while Abbe numbers were about a quarter too high, and absorption near the edge was often only half the measured."}, "notes": ["If p, d or f levels of Sb form a band edge, spin–orbit coupling mixes them, which can brighten a weak or forbidden transition, though not one that parity forbids.", "The onsets share the error of HSE06's gap. In our tests on eight compounds of Cr, Fe, Co or Ni without moments, HSE06's gap was always wider than the measured one, by 0.5 to 2.3 eV, about as much as it lay above plain r²SCAN's.", "The remaining notes are on the crystal's structure and ground state.", "r²SCAN puts the magnetic metals Cr, Fe and Co too low in energy beside many of their compounds, so one that has been made can seem unstable, most of all where that element is among its competing phases."], "caution": "The crystal's structure or ground state is in some doubt; see the notes after the results.", "structure": {"cell": {"a": 4.23, "b": 8.453, "c": 5.98}, "sites": [["Sc", "2a", 0, 0.1239, 0], ["Nb", "2a", 0, 0.6253, 0.0172], ["Co", "2a", 0, 0.3851, 0.2729], ["Co", "2a", 0, 0.86, 0.2432], ["Sb", "2a", 0, 0.123, 0.4998], ["Sb", "2a", 0, 0.6274, 0.5187]], "relaxed_in": "r²SCAN", "starting_structure": "a calculated one from the Open Quantum Materials Database"}, "values": {"refractive_index_at_long_wavelengths": 4.14, "electronic_permittivity": 17.1, "refractive_index_at_589_nm": 5.67, "refractive_index_at_589_nm_by_polarisation": {"along a": 5.63, "along b": 5.73, "along c": 5.67}, "birefringence_at_long_wavelengths": 0.035, "birefringence_at_589_nm": 0.096, "abbe_number": null, "onset_of_direct_absorption_at_1_per_μm_eV": 1.75, "onset_above_band_gap_eV": 0.54, "onset_of_direct_absorption_at_10_per_μm_eV": 1.94, "direct_absorption_at_589_nm_per_μm": 20, "efficiency_of_an_ideal_solar_cell_0.5_μm_thick_by_direct_absorption_percent": 18.8}, "ground_state": {"method": "r²SCAN", "program": "dft", "energy_above_hull_meV_per_atom": 10, "magnetic_order": "none"}, "notes_on_the_results": {"notes": ["Every transition is moved up by 0.25 eV, which makes the least direct gap 1.27 eV, as in HSE06. The band gap in HSE06 is 1.20 eV, and without phonons nothing is absorbed between the two.", "The transition across r²SCAN's least direct gap, at Γ, is forbidden or nearly so: its Kane energy 2|p|²/m is under 0.01 eV. The first transition at that point whose mean Kane energy is 1 eV or more lies 1.50 eV higher.", "Direct absorption that is under 1 per μm, but can still matter in a thick piece, begins at the least direct gap of 1.27 eV.", "The polarisations' onsets lie close together: their spread, from where one reaches 1 per μm to where all do, is 0.04 eV.", "Up to 8 eV, the mean ε₂, smoothed, has a peak of 29 at 2.6 eV.", "Light of 589 nm lies above the direct gap, so the index there is the real part of a complex one, which we haven't tested and which can change fast with the wavelength. The mean index doesn't rise from 656 nm to 486, where it is 5.61 and 5.36, so it has no Abbe number.", "Sunlight (AM1.5G) offers 39.7 mA/cm² above the band gap of 1.20 eV, of which a film 500 nm thick on a mirror, with no reflection at its front, absorbs 22.8 by direct transitions. With only the radiative loss of a perfect absorber with that gap, a film's efficiency would be 18.8%.", "The remaining notes are on the crystal's structure and ground state.", "The crystal lies 10 meV per atom above another structure of this formula, one from our own calculations in space group I-42d.", "Without spin–orbit coupling, a narrow gap in r²SCAN of a compound of Sb, Te, Hg or Tl can be too wide as well as too narrow."]}, "run_times": {"this_property": ["HSE06 single point with band energies (12 atoms, 108 k-points, bands at 6 k-points): 56 s on 16 vCPUs (AMD EPYC).", "r²SCAN single point with independent-particle optics, 2 runs (12 atoms, 144 k-points): 57 s (1 k-point for the optics, 57 empty bands) and 14 min (83 empty bands) on 4 vCPUs (AMD EPYC).", "Together these used 74 vCPU-minutes."]}}